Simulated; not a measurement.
{"formula": "Nb2MoO8", "space_group": "P1", "property": "point defect", "of": {"defect": "Nb vacancy", "site": ["Nb", "1a", 0.3686, 0.1323, 0.2625]}, "method": {"name": "r²SCAN supercell at one k-point, searched from several starting structures in PBEsol, relaxed in VASP, given its energies by single points in our DFT code, corrected for its size, and set against HSE06's band edges", "program": "VASP 6.6.1 for the supercells' structures, with our DFT code for their energies, our DFT code for the band edges and the permittivity, and pydefect 0.10.1 for the correction", "known_error": "This sort of defect wasn't checked systematically, but donors' levels deeper than 0.1 eV were 0.4 eV from measured ones on average, and anion vacancies' 0.6 eV; formation energies were 0.5 eV off for Schottky and Frenkel pairs, nearly all in halides, and a like calculation of neutral oxygen vacancies was 0.8 eV off. All those tests but the oxygen vacancies' had VASP's energies for the supercells, and not our DFT code's. The cells weren't relaxed again in our DFT code, which would usually change the energies only slightly."}, "notes": ["O₂ is taken as no richer than at 1000 K and 1 bar, and all else is at 0 K.", "The remaining notes are on the crystal's structure and ground state.", "The gap in r²SCAN is typically 20 to 30% too narrow, by our tests."], "caution": "Some of these results are doubtful; see the notes after them.", "values": {"host_band_gap_eV": 3.29, "stable_charges": [1, 0, -1, -5], "further_charges_may_be_stable": true, "transition_levels": [{"charges": "+1/0", "above_valence_band_eV": 1.26, "below_conduction_band_eV": 2.03}, {"charges": "0/-1", "above_valence_band_eV": 1.64, "below_conduction_band_eV": 1.66}, {"charges": "-1/-5", "above_valence_band_eV": 2.37, "below_conduction_band_eV": 0.92}], "formation_energy_with_fermi_level_at_valence_band_top_eV": {"+1": 4.23, "0": 5.49, "-1": 7.13, "-2": 9.83, "-3": 12.14, "-4": 14.84, "-5": 16.62}, "formation_energy_with_fermi_level_in_mid_gap_eV": 5.48, "growth_for_these_energies": {"favours_the_defect": "most", "chemical_potentials_from_elements_at_0_K_eV": {"Nb": -7.4}, "in_equilibrium_with": ["the phases into which the crystal would decompose, in its place", "O₂ gas at 1000 K and 1 bar", "solid MoO₃ from the Materials Project", "solid Nb₁₂MoO₃₃ (structure by analogy)"]}, "opposite_growth": {"chemical_potentials_from_elements_at_0_K_eV": {"Nb": -7.1}, "in_equilibrium_with": ["the phases into which the crystal would decompose, in its place", "solid MoO₃ from the Materials Project", "solid Nb₁₂MoO₃₃ (structure by analogy)", "solid Mo₉O₂₆ from the Materials Project"], "adds_to_formation_energy_eV": 0.3}, "unpaired_electrons": {"+1": 0, "0": 1, "-1": 2, "-5": 0}}, "structure": {"cell": {"a": 3.855, "b": 3.982, "c": 10.274, "alpha": 89.59, "beta": 79.19, "gamma": 89.85}, "sites": [["Nb", "1a", 0, 0, 0], ["Nb", "1a", 0.3686, 0.1323, 0.2625], ["Mo", "1a", 0.2764, 0.1532, 0.6317], ["O", "1a", 0.1059, 0.0658, 0.8135], ["O", "1a", 0.238, 0.5828, 0.6315], ["O", "1a", 0.2877, 0.0742, 0.4492], ["O", "1a", 0.3681, 0.5784, 0.2603], ["O", "1a", 0.4761, 0.0607, 0.0486], ["O", "1a", 0.7226, 0.0939, 0.6315], ["O", "1a", 0.8936, 0.072, 0.2135], ["O", "1a", 0.9983, 0.5542, 0.0014]], "relaxed_in": "r²SCAN", "starting_structure": "a calculated one from the Alexandria database"}, "ground_state": {"method": "r²SCAN", "program": "our DFT code", "energy_above_hull_meV_per_atom": 14, "magnetic_order": "none"}, "notes_on_the_results": {"notes": ["Charges from +1 to −5 were calculated, in a supercell of 88 atoms whose images lie 11.1 Å apart. There, at one mean-value k-point, away from Γ, VASP relaxed 61 defect structures with PBEsol, and then, with r²SCAN, the best at each charge that the defect held. A relaxation stops, often at its first step in the second functional, once it is predicted to gain under 4 meV more in the first or 8 meV in the second, and that gain is counted. One that runs out of steps may have up to 50 meV left. The size correction (after Kumagai and Oba) uses a static permittivity of 11 to 36 by axis. Of two sites it is on the one that is lowest at a charge of −5, by 0.17 eV in PBEsol. Its other charges were started only there, and on another site its levels may differ.", "Aligned by the mean electrostatic potential, HSE06's valence-band top lies 0.69 eV below r²SCAN's, and its conduction-band bottom 0.30 eV above r²SCAN's, whose gap is 2.30 eV with the supercell's settings. Unless it is said below, a deep level stays put while those edges move, so its depth changes by that edge's shift.", "The formation energies and levels are from single points in our DFT code with r²SCAN, at the same k-point, on the structures that VASP relaxed: the perfect cell's and the defect's at charges of +1, 0, −1, −2, −3, −4 and −5. The elements' energies are our DFT code's too, as the chemical potentials are. The structures, the spins, the orbitals that decide which states count and the relaxation that follows a capture are VASP's. So are r²SCAN's own gap and band edges above.", "The level (−1/−5) takes more than one electron at once (negative U), and there the charge −2 lies 0.33 eV higher, −3 lies 0.26 eV higher and −4 lies 0.59 eV higher.", "At a charge of −5, its 4 nearest O (at first 1.78 to 2.01 Å away) move about 0.1 Å outwards. At a charge of −1, with two unpaired electrons and 95% of the atoms' spin on two O, one O atom nearby moves 1.0 Å, and then has 1 O at 1.22 Å, while 2 other O atoms move 0.5 to 0.6 Å. At a charge of 0, with one unpaired electron and 85% of the atoms' spin on two O, one O atom nearby moves 2.7 Å, into the empty site, and then has 2 O at 1.29 to 1.43 Å. At a charge of +1, one O atom nearby moves 1.9 Å, into the empty site, and then has 2 O at 1.37 to 1.55 Å, while one other O atom moves 1.7 Å, and 4 atoms have between them formed 3 O–O bonds of 1.37 to 1.55 Å.", "At a charge of −3 it or the atoms near it can rearrange, but the best such structure that was found misses being stable by 0.26 eV where it comes nearest: one O atom nearby moves 1.6 Å away from the site, and then has 1 O at 1.48 Å.", "These energies put the crystal 14 meV per atom above its competing phases of other formulas, which is within the functional's error, so it is taken as level with them, which narrows the chemical potentials' range or fixes them.", "At a charge of 0 the defect can capture an electron from the conduction-band bottom, which frees 1.66 eV. Its luminescence isn't settled, since with the atoms held the charge of −1 didn't stay on the defect, so these numbers are only for information. The atoms then rearrange, by 15.9 amu^½ Å in mass-weighted distance, and give 1.71 eV to phonons, which is more than that, so it gives off no light. Of that relaxation, 0.14 eV is the correction for the cell's size, mostly for the ions' polarisation beyond it. The motion and its forces are only those within the cell. An atom moves by 1.5 Å or more, so that distance is too long if a like site lies nearer. By the forces that set off that motion, the phonons' mean energy is 17 meV, and so the Huang–Rhys factor is 100. The two states' parabolas cross 0.00 eV up, which is the classical barrier to capture without light. Any error in HSE06's gap passes into these energies.", "At a charge of −3 or above, the vacancy's holes can bond the anions around it in many ways. So further starting structures brought those anions together, or moved one towards the empty site. The most promising new structures, if any, were also relaxed in r²SCAN, and count where it finds them clearly lower. A still lower one isn't ruled out. At a charge of −5 the correction for the cell's size is 2.1 eV. It takes the charge as a point, and hasn't been tested here at so high a charge, so what rests on that state is less sure than usual.", "With the Fermi level at the valence-band top, Mo on Nb's site and a distant vacancy of Mo together cost 1.7 eV less by VASP, so there this vacancy may turn into such a pair.", "The size correction reaches 2.1 eV, so the energy at a charge of −4 and −5 is less sure. Each charge's spin was chosen at a k-point that splits degenerate levels, and in PBEsol unless another came close there, so a higher one may be the true one. Only the nearest neighbours are listed, so longer bonds may be left out. In such a compound of Mo and Nb, HSE06's gap may be too wide as well as too narrow, and the levels' depths err with it. The edges' error also passes into the formation energies of charged states, and of those with a shallow or localised carrier."]}, "run_times": {"this_property": ["Our DFT code, r²SCAN single point (11 atoms, 60 k-points): 9 s on 4 vCPUs (AMD EPYC).", "Our DFT code, HSE06 single point with band energies (11 atoms, 60 k-points, bands at 4 k-points): 82 s on 16 vCPUs (AMD EPYC).", "Our DFT code, r²SCAN single point with band energies (11 atoms, 128 k-points, bands at 4 k-points): 18 s on 4 vCPUs (AMD EPYC).", "Our DFT code, r²SCAN DFPT Γ-point phonons, permittivity and Born charges with their ground state (11 atoms, 112 k-points, further k-points of its own for the field's response): 43 s on 16 vCPUs (AMD EPYC).", "pydefect, finite-size charge corrections, 70 runs: 2 to 4 s each on 4 vCPUs (AMD EPYC), summing to 3.5 min.", "Our DFT code, r²SCAN single point, 8 runs (1 k-point): from 31 s (87 atoms, charged cell) to 2.2 min (87 atoms, spin-polarised, charged cell) on 4 vCPUs (Intel Xeon), summing to 8.7 min.", "Its runs, timed or not, include those on the perfect crystal, and any on an element, but not those behind its hull of competing phases."]}}